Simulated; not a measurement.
{"formula": "CaBi2O5", "space_group": "Cmcm", "property": "shifts of the vibrations at Γ with pressure", "method": {"name": "harmonic modes at Γ, from force constants by perturbation theory in r²SCAN, in cells with 2% less and more volume, with the shape and atoms relaxed", "program": "The DFT code, with our own scripts for the modes and their slopes", "known_error": "In our only test on a metal, Sb, the slope was nearly twice the measured one, while in 14 insulators without moments, half of 62 measured slopes, all under 10 cm⁻¹ per GPa, were met within 0.4."}, "notes": ["A Grüneisen parameter is −d ln ν/d ln V, and a slope is that times the frequency over the bulk modulus, both at zero pressure and 0 K.", "A line whose frequency is imaginary or zero is given no shift.", "In our tests, two codes' Grüneisen parameters differed by up to 0.15 for lines above 170 cm⁻¹, and mostly by up to 0.4 for those from 90 to 150, and none under 90 was compared. For a line near 90 cm⁻¹ that pressure softens fast, they were −5.9 and −4.4.", "In our tests on 20 non-magnetic metals in r²SCAN, 1.5 times the k-points along each axis changed the highest line's Grüneisen parameter by 3% or less in 18, and by 10 and 14% in the other two.", "A negative frequency is an imaginary one.", "The k-points can move a metal's low modes far: in our tests a denser mesh raised one by half in one metal, and made a large imaginary one real in another.", "Wavevectors q are in the reciprocal axes of the conventional cell.", "The vibrations are calculated without spin–orbit coupling, which can shift them with such heavy atoms."], "caution": "Some of these results are doubtful; see the notes after them.", "structure": {"cell": {"a": 4.268, "b": 11.043, "c": 11.552}, "sites": [["Ca", "4c", 0, 0.194, 0.25], ["Bi", "8f", 0, 0.1346, 0.5679], ["O", "4c", 0, 0.7906, 0.25], ["O", "8f", 0, 0.0527, 0.1064], ["O", "8f", 0, 0.316, 0.0679]], "relaxed_in": "r²SCAN", "starting_structure": "a calculated one from the Alexandria database"}, "values": {"highest_mode_slope_cm-1_per_GPa": 7.8, "highest_mode_gruneisen_parameter": 1.42, "least_gruneisen_parameter_of_modes_from_50_cm-1": -1.9, "modes": [{"frequency_cm-1": -1, "symmetry": "B3g", "allowed_in": "Raman", "gruneisen_parameter": null, "slope_cm-1_per_GPa": null, "kinetic_energy_and_motion": "O 71%, Bi 29%"}, {"frequency_cm-1": 55, "symmetry": "Au", "allowed_in": "neither Raman nor infrared", "gruneisen_parameter": -0.2, "slope_cm-1_per_GPa": -0.1, "kinetic_energy_and_motion": "Bi 89%"}, {"frequency_cm-1": 61, "symmetry": "B1u", "allowed_in": "infrared", "gruneisen_parameter": 1.1, "slope_cm-1_per_GPa": 0.6, "kinetic_energy_and_motion": "Bi 88%"}, {"frequency_cm-1": 75, "symmetry": "B1g", "allowed_in": "Raman", "gruneisen_parameter": -0.6, "slope_cm-1_per_GPa": -0.5, "kinetic_energy_and_motion": "Bi 81%"}, {"frequency_cm-1": 93, "symmetry": "B2g", "allowed_in": "Raman", "gruneisen_parameter": -0.1, "slope_cm-1_per_GPa": -0.1, "kinetic_energy_and_motion": "Bi 95%"}, {"frequency_cm-1": 96, "symmetry": "B2u", "allowed_in": "infrared", "gruneisen_parameter": 1.5, "slope_cm-1_per_GPa": 1.4, "kinetic_energy_and_motion": "Bi 70%, O 30%"}, {"frequency_cm-1": 109, "symmetry": "Ag", "allowed_in": "Raman", "gruneisen_parameter": 2.7, "slope_cm-1_per_GPa": 2.9, "kinetic_energy_and_motion": "Bi 88%"}, {"frequency_cm-1": 115, "symmetry": "B3g", "allowed_in": "Raman", "gruneisen_parameter": 4.1, "slope_cm-1_per_GPa": 4.5, "kinetic_energy_and_motion": "Bi 77%, O 22%"}, {"frequency_cm-1": 126, "symmetry": "Ag", "allowed_in": "Raman", "gruneisen_parameter": 0.8, "slope_cm-1_per_GPa": 0.9, "kinetic_energy_and_motion": "Bi 65%, Ca 24%"}, {"frequency_cm-1": 135, "symmetry": "B2g", "allowed_in": "Raman", "gruneisen_parameter": -1.9, "slope_cm-1_per_GPa": -2.5, "kinetic_energy_and_motion": "O 98%"}, {"frequency_cm-1": 141, "symmetry": "B1g", "allowed_in": "Raman", "gruneisen_parameter": -1.2, "slope_cm-1_per_GPa": -1.6, "kinetic_energy_and_motion": "O 94%"}, {"frequency_cm-1": 157, "symmetry": "B3u", "allowed_in": "infrared", "gruneisen_parameter": 0.5, "slope_cm-1_per_GPa": 0.8, "kinetic_energy_and_motion": "Ca 78%"}, {"frequency_cm-1": 160, "symmetry": "B1g", "allowed_in": "Raman", "gruneisen_parameter": 0.2, "slope_cm-1_per_GPa": 0.3, "kinetic_energy_and_motion": "Ca 69%, O 16%"}, {"frequency_cm-1": 162, "symmetry": "B3g", "allowed_in": "Raman", "gruneisen_parameter": 0.9, "slope_cm-1_per_GPa": 1.4, "kinetic_energy_and_motion": "Bi 80%, O 20%"}, {"frequency_cm-1": 172, "symmetry": "B1u", "allowed_in": "infrared", "gruneisen_parameter": 3.17, "slope_cm-1_per_GPa": 5.2, "kinetic_energy_and_motion": "O 93%"}, {"frequency_cm-1": 188, "symmetry": "B2u", "allowed_in": "infrared", "gruneisen_parameter": 0.97, "slope_cm-1_per_GPa": 1.8, "kinetic_energy_and_motion": "O 79%, Bi 21%"}, {"frequency_cm-1": 193, "symmetry": "Au", "allowed_in": "neither Raman nor infrared", "gruneisen_parameter": -1.11, "slope_cm-1_per_GPa": -2.1, "kinetic_energy_and_motion": "O 95%"}, {"frequency_cm-1": 200, "symmetry": "B3u", "allowed_in": "infrared", "gruneisen_parameter": -0.96, "slope_cm-1_per_GPa": -1.8, "kinetic_energy_and_motion": "O 96%"}, {"frequency_cm-1": 206, "symmetry": "B2u", "allowed_in": "infrared", "gruneisen_parameter": 1.81, "slope_cm-1_per_GPa": 3.6, "kinetic_energy_and_motion": "Ca 73%, Bi 17%"}, {"frequency_cm-1": 229, "symmetry": "B1u", "allowed_in": "infrared", "gruneisen_parameter": 3.4, "slope_cm-1_per_GPa": 7.5, "kinetic_energy_and_motion": "O 66%, Ca 19%; stretches Bi–O"}, {"frequency_cm-1": 232, "symmetry": "Ag", "allowed_in": "Raman", "gruneisen_parameter": 1.9, "slope_cm-1_per_GPa": 4.2, "kinetic_energy_and_motion": "Ca 48%, O 27%, Bi 26%"}, {"frequency_cm-1": 235, "symmetry": "B3g", "allowed_in": "Raman", "gruneisen_parameter": 1.4, "slope_cm-1_per_GPa": 3.2, "kinetic_energy_and_motion": "Ca 83%, O 15%"}, {"frequency_cm-1": 243, "symmetry": "B2u", "allowed_in": "infrared", "gruneisen_parameter": 1.0, "slope_cm-1_per_GPa": 2.3, "kinetic_energy_and_motion": "O 98%"}, {"frequency_cm-1": 258, "symmetry": "B1u", "allowed_in": "infrared", "gruneisen_parameter": 2.2, "slope_cm-1_per_GPa": 5.4, "kinetic_energy_and_motion": "Ca 63%, O 35%"}, {"frequency_cm-1": 263, "symmetry": "Ag", "allowed_in": "Raman", "gruneisen_parameter": 1.34, "slope_cm-1_per_GPa": 3.4, "kinetic_energy_and_motion": "O 93%"}, {"frequency_cm-1": 283, "symmetry": "Ag", "allowed_in": "Raman", "gruneisen_parameter": 0.82, "slope_cm-1_per_GPa": 2.2, "kinetic_energy_and_motion": "O 76%, Ca 17%"}, {"frequency_cm-1": 286, "symmetry": "B3g", "allowed_in": "Raman", "gruneisen_parameter": 1.3, "slope_cm-1_per_GPa": 3.6, "kinetic_energy_and_motion": "O 78%"}, {"frequency_cm-1": 291, "symmetry": "B1u", "allowed_in": "infrared", "gruneisen_parameter": 1.29, "slope_cm-1_per_GPa": 3.6, "kinetic_energy_and_motion": "O 89%; stretches Bi–O"}, {"frequency_cm-1": 304, "symmetry": "Ag", "allowed_in": "Raman", "gruneisen_parameter": 0.93, "slope_cm-1_per_GPa": 2.7, "kinetic_energy_and_motion": "O 88%"}, {"frequency_cm-1": 312, "symmetry": "B2u", "allowed_in": "infrared", "gruneisen_parameter": 1.3, "slope_cm-1_per_GPa": 3.9, "kinetic_energy_and_motion": "O 75%, Ca 17%"}, {"frequency_cm-1": 328, "symmetry": "B3g", "allowed_in": "Raman", "gruneisen_parameter": 1.84, "slope_cm-1_per_GPa": 5.8, "kinetic_energy_and_motion": "O 97%; stretches Bi–O"}, {"frequency_cm-1": 336, "symmetry": "B3u", "allowed_in": "infrared", "gruneisen_parameter": 2.83, "slope_cm-1_per_GPa": 9.1, "kinetic_energy_and_motion": "O 83%; stretches Bi–O"}, {"frequency_cm-1": 341, "symmetry": "B2u", "allowed_in": "infrared", "gruneisen_parameter": 0.83, "slope_cm-1_per_GPa": 2.7, "kinetic_energy_and_motion": "O 99%; stretches Bi–O"}, {"frequency_cm-1": 342, "symmetry": "B1u", "allowed_in": "infrared", "gruneisen_parameter": 1.19, "slope_cm-1_per_GPa": 3.9, "kinetic_energy_and_motion": "O 96%; stretches Bi–O"}, {"frequency_cm-1": 346, "symmetry": "B1g", "allowed_in": "Raman", "gruneisen_parameter": 2.36, "slope_cm-1_per_GPa": 7.8, "kinetic_energy_and_motion": "O 85%"}, {"frequency_cm-1": 381, "symmetry": "Au", "allowed_in": "neither Raman nor infrared", "gruneisen_parameter": 3.17, "slope_cm-1_per_GPa": 11.6, "kinetic_energy_and_motion": "O 94%; stretches Bi–O"}, {"frequency_cm-1": 391, "symmetry": "B3g", "allowed_in": "Raman", "gruneisen_parameter": 0.85, "slope_cm-1_per_GPa": 3.2, "kinetic_energy_and_motion": "O 99%; stretches Bi–O"}, {"frequency_cm-1": 403, "symmetry": "B3u", "allowed_in": "infrared", "gruneisen_parameter": 2.53, "slope_cm-1_per_GPa": 9.8, "kinetic_energy_and_motion": "O 96%; stretches Bi–O"}, {"frequency_cm-1": 410, "symmetry": "Ag", "allowed_in": "Raman", "gruneisen_parameter": 0.91, "slope_cm-1_per_GPa": 3.6, "kinetic_energy_and_motion": "O 100%; stretches Bi–O"}, {"frequency_cm-1": 419, "symmetry": "B2g", "allowed_in": "Raman", "gruneisen_parameter": 2.43, "slope_cm-1_per_GPa": 9.7, "kinetic_energy_and_motion": "O 97%; stretches Bi–O"}, {"frequency_cm-1": 431, "symmetry": "B1g", "allowed_in": "Raman", "gruneisen_parameter": 2.29, "slope_cm-1_per_GPa": 9.4, "kinetic_energy_and_motion": "O 97%; stretches Bi–O"}, {"frequency_cm-1": 498, "symmetry": "B1u", "allowed_in": "infrared", "gruneisen_parameter": 1.92, "slope_cm-1_per_GPa": 9.1, "kinetic_energy_and_motion": "O 95%; stretches Bi–O"}, {"frequency_cm-1": 540, "symmetry": "B2u", "allowed_in": "infrared", "gruneisen_parameter": 1.67, "slope_cm-1_per_GPa": 8.6, "kinetic_energy_and_motion": "O 95%; stretches Bi–O"}, {"frequency_cm-1": 545, "symmetry": "B3g", "allowed_in": "Raman", "gruneisen_parameter": 1.49, "slope_cm-1_per_GPa": 7.8, "kinetic_energy_and_motion": "O 97%; stretches Bi–O"}, {"frequency_cm-1": 572, "symmetry": "Ag", "allowed_in": "Raman", "gruneisen_parameter": 1.42, "slope_cm-1_per_GPa": 7.8, "kinetic_energy_and_motion": "O 98%; stretches Bi–O"}], "bulk_modulus_GPa": 104, "percent_change_of_axes_for_1_percent_of_volume": {"a": 0.25, "b": 0.41, "c": 0.33}}, "ground_state": {"method": "r²SCAN", "program": "dft", "energy_above_hull_meV_per_atom": 84, "magnetic_order": "none"}, "notes_on_the_results": {"notes": ["In frozen waves, with the same functional and other k-points, the mode nearest to the one at 1i cm⁻¹ lies at 33, so that frequency is doubtful.", "If it's really a metal, free electrons largely hide the infrared lines.", "The lowest frequency is too near zero to tell whether the crystal would distort, since for such a vibration a real one under 49 cm⁻¹ can't be told from an imaginary one.", "Its harmonic spectrum, by frozen waves, has a mode of 515i cm⁻¹ at q = (1/2, 0, 0), so the crystal may distort at 0 K, and all of this is for the undistorted structure.", "The remaining notes are on the crystal's structure and ground state.", "Another structure of this formula, one from the Materials Project in space group Pbca, lies 76 meV per atom below the crystal.", "By the formula's charges, its Bi has a partly filled s shell, so in the real crystal those ions may split into two valences and open a gap. In our tests BaBiO₃, SrBiO₃ and BiO₂ were metals with one Bi site, but had gaps in lower forms with two."]}, "run_times": {"this_property": ["r²SCAN relaxation in a fixed cell, 6 runs (16 atoms, 384 k-points): from 20 s (2 steps) to 50 s (3 steps) on 16 vCPUs, summing to 3.2 min.", "r²SCAN DFPT Γ-point phonons with their ground state, 3 runs (16 atoms, 384 k-points): 22 to 49 min each on 16 vCPUs, summing to 95 min.", "Together these used 26 vCPU-hours."]}}